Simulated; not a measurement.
{"formula": "ScO2", "space_group": "C2/m", "property": "Seebeck coefficient against doping and temperature", "of": {"carriers": "electrons"}, "method": {"name": "Boltzmann equation at a constant relaxation time, on HSE06's bands with spin–orbit coupling, as our own script fitted them to its levels and r²SCAN's", "program": "The DFT code and BoltzTraP2 26.3.1", "known_error": "In our only tests with gaps over 1 eV in r²SCAN, on three oxides and TiCoSb, whose gaps reach 2.2 eV, it fell short of all 14 measured coefficients, typically by a third."}, "notes": ["BoltzTraP2 interpolated the bands from 427 k-points that symmetry leaves distinct, and misses further points near the edges by about 1 meV.", "Each mass is that of one parabolic band with as many electrons and the same conductivity or Seebeck coefficient.", "While one sign of carrier conducts, the coefficient depends on how the relaxation time changes with energy, and not on its length. The second set of values has scattering in proportion to the density of states, which in doped crystals missed measurements by more, nearly always falling short, and sometimes had the wrong sign.", "Doping only moves the Fermi level in the static crystal's bands, which is crude at 10²¹ per cm³. Phonon drag and polarons are left out, and whether the crystal can be so doped or so heated isn't calculated.", "The remaining notes are on the crystal's structure and ground state.", "The gap in r²SCAN is typically 20 to 30% too narrow, by our tests."], "caution": "Some of these results are doubtful; see the notes after them.", "structure": {"cell": {"a": 6.569, "b": 3.368, "c": 5.746, "beta": 95.8}, "sites": [["Sc", "4i", 0.1784, 0, 0.2254], ["O", "4i", 0.1426, 0, 0.8536], ["O", "4i", 0.4012, 0, 0.5452]], "relaxed_in": "r²SCAN", "starting_structure": "a calculated one from the Open Quantum Materials Database"}, "values": {"net_doping_per_cm3": [1e+18, 1e+19, 1e+20, 1e+21], "seebeck_coefficient_microvolt_per_K": {"300 K": [-671, -473, -277, -99], "600 K": [-745, -546, -349, -157], "900 K": [-786, -588, -390, -196]}, "seebeck_coefficient_with_scattering_by_density_of_states_microvolt_per_K": {"300 K": [-636, -438, -244, -83], "600 K": [-716, -518, -320, -132], "900 K": [-756, -557, -360, -165]}, "seebeck_coefficient_by_axis_microvolt_per_K": {"best conducting": {"300 K": [-674, -476, -280, -102], "600 K": [-749, -551, -353, -162], "900 K": [-790, -592, -394, -199]}, "second": {"300 K": [-670, -472, -276, -97], "600 K": [-740, -542, -344, -151], "900 K": [-779, -580, -382, -187]}, "third": {"300 K": [-630, -432, -234, -60], "600 K": [-728, -531, -335, -175], "900 K": [-830, -632, -437, -265]}}, "conductivity_over_relaxation_time_1e18_per_ohm_m_s": {"300 K": [0.018, 0.18, 1.8, 17], "600 K": [0.016, 0.16, 1.6, 16], "900 K": [0.015, 0.15, 1.5, 14]}, "conductivity_over_relaxation_time_by_axis_1e18_per_ohm_m_s": {"best conducting": {"300 K": [0.027, 0.27, 2.7, 26], "600 K": [0.026, 0.26, 2.6, 25], "900 K": [0.024, 0.24, 2.4, 24]}, "second": {"300 K": [0.025, 0.25, 2.4, 23], "600 K": [0.022, 0.22, 2.2, 21], "900 K": [0.02, 0.2, 2.0, 19]}, "third": {"300 K": [0.0019, 0.019, 0.18, 1.0], "600 K": [0.0013, 0.013, 0.12, 1.0], "900 K": [0.0012, 0.012, 0.12, 1.2]}}, "fermi_level_above_the_conduction_band_bottom_eV": {"300 K": [-0.14, -0.08, -0.02, 0.08], "600 K": [-0.33, -0.21, -0.09, 0.06], "900 K": [-0.54, -0.36, -0.18, 0.02]}, "conductivity_mass_in_electron_masses": {"300 K": [1.6, 1.6, 1.6, 1.7], "600 K": [1.7, 1.7, 1.7, 1.8], "900 K": [1.9, 1.9, 1.9, 1.9]}, "seebeck_mass_in_electron_masses": {"300 K": [4.0, 4.0, 3.9, 3.5], "600 K": [3.5, 3.5, 3.5, 3.3], "900 K": [3.2, 3.2, 3.2, 3.1]}, "highest_power_factor_over_relaxation_time_1e10_W_per_m_K2_s": {"300 K": 19, "600 K": 39, "900 K": 55}, "doping_at_that_power_factor_per_cm3": {"300 K": 4e+20, "600 K": 9e+20, "900 K": 1e+21}, "seebeck_coefficient_at_that_power_factor_microvolt_per_K": {"300 K": -156, "600 K": -166, "900 K": -196}, "gap_of_these_bands_eV": 5.3}, "ground_state": {"method": "r²SCAN", "program": "dft", "energy_above_hull_meV_per_atom": 77, "magnetic_order": "none"}, "notes_on_the_results": {"notes": ["The bands are r²SCAN's, corrected by a fit to HSE06's own levels at 79 k-points. Near the edges the fit misses a point that is left out of it by about 7 meV, on average.", "The bands have a gap of 5.30 eV, against a gap of 3.93 eV in r²SCAN with spin–orbit coupling.", "Within 0.3 eV of their bottom, the conduction bands have minima at a point near k = (1.02, 0.23, −0.15) (2 valleys) and at the zone-boundary point k = (0, 0, 0.5) (one valley, 0.21 eV higher). Here k is in the reciprocal axes of the conventional cell. Valleys with a barrier of under 15 meV between them count as one.", "The values without an axis are for grains of all orientations side by side. In so low a symmetry the axes are the conductivity's principal ones, which are found anew at each doping and temperature. It can conduct under 5% as well along the third as it does at best, so the coefficient there is of little use.", "The highest power factor is sought among the dopings of 10¹⁷ to 10²¹ per cm³ that give the coefficient the carriers' own sign, and leave the Fermi level within 0.5 eV of the gap. At 900 K it is still rising at one of those limits."]}, "run_times": {"this_property": ["r²SCAN+SOC single point with band energies, 3 runs (6 atoms, 160 k-points): from 9 s to 15 s (both of those: bands at 150 k-points) on 16 vCPUs (AMD EPYC), summing to 34 s.", "r²SCAN+SOC single point with band energies, 2 runs (6 atoms, 160 k-points): 12 s (bands at 29 k-points) and 13 s (bands at 31 k-points) on 4 vCPUs (AMD EPYC).", "Gaussian-process model of a hybrid's correction to the bands, 3 runs: 2 s each on 4 vCPUs (AMD EPYC), summing to 6 s.", "HSE06+SOC single point with band energies, 2 runs (6 atoms, 100 k-points, light settings): 24 s (bands at 28 k-points) and 27 s (bands at 20 k-points) on 16 vCPUs (AMD EPYC).", "BoltzTraP2, band interpolation and Boltzmann transport (6 atoms, 7 bands, 427 irreducible k-points): 9 s on 4 vCPUs (AMD EPYC).", "BoltzTraP2, band interpolation and search for valleys (6 atoms, 7 bands, 427 irreducible k-points): 4 s on 4 vCPUs (AMD EPYC).", "Together these used 26 vCPU-minutes."]}}